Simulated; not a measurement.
{"formula": "Ca8Pt2Si", "space_group": "Cm", "property": "electric field gradients and quadrupole couplings", "method": {"name": "r²SCAN", "program": "dft", "known_error": "These runs use's own PAW data, which differ from the ground state's."}, "notes": ["The gradients are for atoms at rest. Vzz is the tensor's principal value of largest size. A coupling is the size of eQVzz/h, for the isotope's tabulated quadrupole moment Q (Stone, IAEA, INDC(NDS)-0833, 2021). A site's number counts its element's sites in the structure's order.", "Spin–orbit coupling is left out, which can move the gradients at and beside Pt. In our tests it moved some heavy elements' by next to nothing, and Bi's in Bi₂Se₃ by over half.", "We haven't compared a gradient at Pt with measurement, so the known error doesn't cover it."], "caution": "Some of these results are doubtful; see the notes after them.", "structure": {"cell": {"a": 8.947, "b": 13.139, "c": 5.837, "beta": 105.44}, "sites": [["Ca", "2a", 0, 0, 0], ["Ca", "2a", 0.2675, 0, 0.6116], ["Ca", "4b", 0.1284, 0.2704, 0.8018], ["Ca", "4b", 0.3326, 0.3663, 0.3762], ["Ca", "4b", 0.4344, 0.1339, 0.2004], ["Pt", "4b", 0.1375, 0.1856, 0.3081], ["Si", "2a", 0.6315, 0, 0.9319]], "relaxed_in": "r²SCAN", "starting_structure": "a calculated one from the Alexandria database"}, "values": {"sites": {"Ca1": {"Vzz_1e21_V_per_m2": 2.46, "asymmetry": 0.46, "isotope": "43Ca", "quadrupole_coupling_size_MHz": 2.42, "highest_NQR_line_MHz": 0.507}, "Ca2": {"Vzz_1e21_V_per_m2": 2.97, "asymmetry": 0.53, "isotope": "43Ca", "quadrupole_coupling_size_MHz": 2.93, "highest_NQR_line_MHz": 0.61}, "Ca3": {"Vzz_1e21_V_per_m2": 3.12, "asymmetry": 0.73, "isotope": "43Ca", "quadrupole_coupling_size_MHz": 3.08, "highest_NQR_line_MHz": 0.622}, "Ca4": {"Vzz_1e21_V_per_m2": 2.26, "asymmetry": 0.64, "isotope": "43Ca", "quadrupole_coupling_size_MHz": 2.23, "highest_NQR_line_MHz": 0.457}, "Ca5": {"Vzz_1e21_V_per_m2": 4.28, "asymmetry": 0.4, "isotope": "43Ca", "quadrupole_coupling_size_MHz": 4.22, "highest_NQR_line_MHz": 0.889}, "Pt": {"Vzz_1e21_V_per_m2": -13.7, "asymmetry": 0.41, "Vzz_axis": "at 70° to its shortest bond (to Ca)"}, "Si": {"Vzz_1e21_V_per_m2": 3.73, "asymmetry": 0.41}}}, "ground_state": {"method": "r²SCAN", "program": "dft", "energy_above_hull_meV_per_atom": 108, "magnetic_order": "none"}, "notes_on_the_results": {"notes": ["By Löwdin's projections in the DFT code, Pt's d orbitals hold 9.18 electrons, and dxy + dx²−y² − (dxz + dyz)/2 − dz² is −0.02, with z along the axis of Vzz. These counts move charge from anions to cations, so they compare only between sites with like neighbours, and to about 0.03 electron. A positive imbalance makes Vzz more positive, but uneven p orbitals, which aren't counted, often outweigh it.", "The gradient at Pt is what is left of large parts that cancel.", "At Ca1, Ca2, Ca3, Ca4, Ca5 and Si, a coarser mesh of k-points may change the gradient by up to a quarter, or by 0.04 × 10²¹ V/m² where it is small."]}, "run_times": {"this_property": ["r²SCAN single point with electric field gradients (11 atoms, 640 k-points): 4.4 min on 4 vCPUs (Intel Xeon).", "r²SCAN single point with electric field gradients on a coarser k-mesh as a check (11 atoms, 324 k-points): 3.2 min on 4 vCPUs (Intel Xeon).", "r²SCAN single point (11 atoms, 324 k-points): 24 s on 16 vCPUs (AMD EPYC).", "Together these used 37 vCPU-minutes."]}}